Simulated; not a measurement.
{"formula": "Cu6TaNbS8", "space_group": "P-4m2", "property": "phonon spectrum", "method": {"name": "harmonic phonons by finite displacements in r²SCAN", "program": "The DFT code for the forces and phonopy 4.13 for the interpolation, with our own scripts for the force constants and sums", "known_error": "In our tests of r²SCAN on insulators without moments, the highest optical frequency at Γ, without any longitudinal shift, was typically 1.3% from the measured one (91 crystals) and the entropy at 298 K 1.2% (62), with nine in ten within about 6 and 4%, but one soft polar mode was 30% too low."}, "notes": ["The force constants are from frozen waves at 6 distinct wavevectors, on a superlattice that is at least 10 Å across.", "The LO–TO splitting is from Born charges and ε∞ found by perturbation theory with r²SCAN.", "The optical frequencies at Γ are without the shift of the longitudinal modes.", "The sums over the modes are given whether or not the crystal survives to each temperature, and leave out anharmonicity and thermal expansion.", "An instability between the calculated wavevectors could be missed, as could a weak one to a uniform strain.", "The Debye temperature is that of a Debye spectrum with the same mean frequency, and can lie far from the usual one, which rests on the sound waves.", "The dispersion's lines are in the reciprocal axes of the conventional cell, and run from Γ up to the wave that doubles the primitive cell. A point with * is interpolated, which is least sure for the lowest branches, and can make a real mode imaginary. At ζ = 0 the longitudinal modes have their shift for that direction.", "The values leave out spin–orbit coupling.", "The remaining notes are on the crystal's structure and ground state.", "r²SCAN puts Cu's and Ag's filled d levels too high, so such a compound's gap is typically 0.6 to 1.1 eV too narrow, and can close."], "structure": {"cell": {"a": 7.763, "c": 5.489}, "sites": [["Cu", "1a", 0, 0, 0], ["Cu", "1b", 0.5, 0.5, 0], ["Cu", "4i", 0.2495, 0.2495, 0.5], ["Ta", "1c", 0.5, 0.5, 0.5], ["Nb", "1d", 0, 0, 0.5], ["S", "4j", 0.243, 0, 0.2569], ["S", "4k", 0.2574, 0.5, 0.2575]], "relaxed_in": "r²SCAN", "starting_structure": "a calculated one from the Materials Project"}, "values": {"has_imaginary_modes": false, "highest_frequency_cm-1": 441, "optical_frequencies_at_gamma_cm-1": [44, 67, 79, 79, 86, 86, 86, 94, 94, 118, 119, 119, 126, 146, 146, 156, 176, 182, 192, 192, 199, 211, 226, 226, 226, 230, 230, 241, 241, 241, 245, 251, 253, 262, 262, 269, 269, 410, 414, 415, 415, 420, 434, 436, 436], "highest_longitudinal_frequency_at_gamma_cm-1": 440, "frequencies_at_zone_boundary_cm-1": {"X": [41, 45, 53, 55, 71, 76, 79, 81, 83, 83, 86, 86, 117, 120, 121, 125, 132, 135, 173, 180, 182, 188, 193, 198, 217, 219, 226, 226, 227, 228, 246, 246, 247, 248, 249, 251, 262, 262, 263, 264, 410, 413, 415, 420, 420, 433, 434, 441], "M": [44, 46, 46, 47, 76, 76, 76, 76, 88, 88, 89, 89, 116, 118, 118, 124, 146, 146, 168, 168, 182, 192, 192, 197, 219, 220, 220, 220, 237, 237, 247, 247, 247, 248, 255, 255, 255, 255, 260, 261, 410, 412, 415, 415, 419, 432, 437, 437], "A": [44, 44, 67, 67, 79, 79, 79, 79, 92, 94, 94, 95, 122, 122, 130, 145, 145, 156, 157, 162, 176, 177, 194, 194, 211, 211, 229, 229, 229, 230, 244, 246, 251, 251, 253, 253, 261, 262, 262, 262, 410, 416, 416, 417, 419, 437, 437, 438], "Z": [46, 46, 48, 48, 48, 76, 76, 87, 89, 101, 101, 101, 118, 118, 132, 149, 149, 154, 154, 165, 168, 185, 193, 193, 219, 219, 220, 220, 220, 237, 239, 239, 247, 247, 255, 255, 261, 268, 268, 268, 410, 415, 415, 420, 420, 437, 437, 440], "R": [60, 60, 61, 61, 66, 66, 82, 86, 88, 90, 96, 98, 122, 123, 131, 132, 135, 163, 164, 165, 173, 185, 189, 195, 218, 219, 219, 220, 226, 228, 244, 245, 245, 247, 258, 260, 262, 263, 263, 264, 410, 415, 418, 419, 420, 435, 439, 439]}, "dispersion_cm-1": {"(ζ, 0, 0)": {"ζ = 0": [0, 0, 0, 44, 67, 79, 79, 86, 86, 86, 94, 94, 118, 119, 119, 126, 146, 146, 156, 176, 182, 192, 192, 199, 211, 226, 226, 226, 230, 230, 241, 241, 241, 245, 251, 253, 262, 262, 269, 269, 410, 414, 415, 419, 420, 434, 436, 440], "ζ = 1/4*": [22, 32, 42, 52, 60, 79, 81, 84, 85, 86, 89, 91, 118, 119, 120, 126, 137, 141, 166, 179, 182, 191, 193, 199, 213, 224, 226, 226, 228, 229, 243, 243, 244, 246, 251, 253, 260, 262, 267, 267, 410, 414, 415, 420, 420, 434, 435, 441], "ζ = 1/2": [41, 45, 53, 55, 71, 76, 79, 81, 83, 83, 86, 86, 117, 120, 121, 125, 132, 135, 173, 180, 182, 188, 193, 198, 217, 219, 226, 226, 227, 228, 246, 246, 247, 248, 249, 251, 262, 262, 263, 264, 410, 413, 415, 420, 420, 433, 434, 441]}, "(ζ, ζ, 0)": {"ζ = 0": [0, 0, 0, 44, 67, 79, 79, 86, 86, 86, 94, 94, 118, 119, 119, 126, 146, 146, 156, 176, 182, 192, 192, 199, 211, 226, 226, 226, 230, 230, 241, 241, 241, 245, 251, 253, 262, 262, 269, 269, 410, 414, 415, 419, 420, 434, 436, 440], "ζ = 1/4*": [30, 30, 55, 61, 63, 72, 81, 82, 82, 85, 88, 92, 117, 118, 120, 125, 133, 146, 166, 178, 182, 191, 192, 198, 215, 222, 222, 224, 231, 232, 244, 245, 245, 246, 251, 254, 259, 261, 265, 265, 410, 413, 416, 418, 420, 432, 437, 439], "ζ = 1/2": [44, 46, 46, 47, 76, 76, 76, 76, 88, 88, 89, 89, 116, 118, 118, 124, 146, 146, 168, 168, 182, 192, 192, 197, 219, 220, 220, 220, 237, 237, 247, 247, 247, 248, 255, 255, 255, 255, 260, 261, 410, 412, 415, 415, 419, 432, 437, 437]}, "(0, 0, ζ)": {"ζ = 0": [0, 0, 0, 44, 67, 79, 79, 86, 86, 86, 94, 94, 118, 119, 119, 126, 146, 146, 156, 176, 182, 192, 192, 199, 211, 226, 226, 226, 230, 230, 241, 241, 242, 245, 251, 253, 262, 262, 269, 269, 410, 415, 415, 418, 420, 436, 436, 439], "ζ = 1/4*": [30, 30, 46, 63, 63, 63, 82, 82, 88, 88, 99, 99, 119, 119, 122, 135, 148, 148, 155, 170, 181, 193, 193, 193, 215, 222, 222, 224, 224, 231, 242, 243, 245, 245, 246, 264, 265, 265, 266, 266, 410, 415, 415, 419, 420, 436, 436, 440], "ζ = 1/2": [46, 46, 48, 48, 48, 76, 76, 87, 89, 101, 101, 101, 118, 118, 132, 149, 149, 154, 154, 165, 168, 185, 193, 193, 219, 219, 220, 220, 220, 237, 239, 239, 247, 247, 255, 255, 261, 268, 268, 268, 410, 415, 415, 420, 420, 437, 437, 440]}}, "density_of_states": {"bin_width_cm-1": 25, "percent_of_modes": [0, 3, 9, 13, 6, 6, 4, 9, 8, 13, 12, 0, 0, 0, 0, 0, 10, 6]}, "mean_frequency_cm-1": 209, "mean_frequency_by_element_cm-1": {"Cu": 127, "Ta": 165, "Nb": 241, "S": 271}, "debye_temperature_of_the_mean_frequency_K": 400, "widest_gap_cm-1": 140, "branch_groups": [{"branches": 12, "range_cm-1": [0, 101], "kinetic_energy_percent": {"Cu": 70, "S": 18}}, {"branches": 12, "range_cm-1": [116, 199], "kinetic_energy_percent": {"Cu": 64, "Nb": 12, "S": 12, "Ta": 12}}, {"branches": 16, "range_cm-1": [211, 269], "kinetic_energy_percent": {"S": 87, "Cu": 11}}, {"branches": 5, "range_cm-1": [409, 420], "kinetic_energy_percent": {"S": 88, "Ta": 10}}, {"branches": 3, "range_cm-1": [432, 441], "kinetic_energy_percent": {"S": 66, "Nb": 32}}], "zero_point_energy_meV_per_atom": 38.8, "vibrational_free_energy_meV_per_atom": {"50 K": 38, "100 K": 35, "200 K": 18, "298 K": -9, "600 K": -134, "1000 K": -357}, "vibrational_entropy_J_per_K_mol_atoms": {"50 K": 3.5, "100 K": 10.2, "200 K": 22.1, "298 K": 30.6, "600 K": 47.1, "1000 K": 59.7}, "isochoric_heat_capacity_J_per_K_mol_atoms": {"50 K": 6.3, "100 K": 13.5, "200 K": 20.2, "298 K": 22.5, "600 K": 24.3, "1000 K": 24.7}, "isochoric_specific_heat_at_298_K_J_per_g_K": 0.395, "mean_on_site_force_constant_N_per_m": {"Cu": 75, "Ta": 451, "Nb": 429, "S": 160}, "rms_displacement_along_one_axis_at_298_K_Å": {"Cu": 0.121, "Ta": 0.077, "Nb": 0.077, "S": 0.098}, "rms_displacement_along_one_axis_at_0_K_Å": {"Cu": 0.052, "Ta": 0.03, "Nb": 0.034, "S": 0.051}, "rms_displacement_by_axis_at_298_K_Å": {"Cu": {"c": 0.121, "perpendicular to c": 0.121}, "Ta": {"c": 0.076, "perpendicular to c": 0.077}, "Nb": {"c": 0.077, "perpendicular to c": 0.077}, "S": {"c": 0.098, "perpendicular to c": 0.099}}}, "ground_state": {"method": "r²SCAN", "program": "dft", "energy_above_hull_meV_per_atom": 0, "magnetic_order": "none"}, "notes_on_the_results": {"notes": ["The zone's boundary is listed only where a wave doubles the cell. The softest mode there has 39% of its kinetic energy on Cu, 37% on Ta and 23% on S, and moves the atoms mostly along c."]}, "run_times": {"this_property": ["r²SCAN single point (16 atoms, 64 k-points): 28 s on 4 vCPUs (AMD EPYC).", "r²SCAN single point, 70 runs: from 9 s (16 atoms, 64 k-points) to 73 s (32 atoms, 32 k-points) on 16 vCPUs, summing to 28 min.", "r²SCAN DFPT permittivity and Born charges with their ground state (16 atoms, 48 k-points, further k-points of its own for the field's response): 23 s on 16 vCPUs (AMD EPYC).", "phonopy, phonon spectrum and thermal properties from given force constants (16 atoms): 3 s on 4 vCPUs (Intel Xeon).", "phonopy, phonon density of states from given force constants (16 atoms): 1 s on 4 vCPUs (Intel Xeon).", "phonopy, phonon dispersion from given force constants (16 atoms): 1 s on 4 vCPUs (Intel Xeon).", "Together these used 7.6 vCPU-hours."]}}